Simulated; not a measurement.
{"formula": "AgHfO(PO4)", "space_group": "C2/c", "property": "phonon spectrum", "method": {"name": "harmonic phonons by finite displacements in r²SCAN", "program": "The DFT code for the forces and phonopy 4.13 for the dynamical matrices, with our own scripts for the force constants, their interpolation and the sums", "known_error": "In our tests of r²SCAN on insulators without moments, the highest optical frequency at Γ, without any longitudinal shift, was typically 1.3% from the measured one (91 crystals) and the entropy at 298 K 1.2% (62), with nine in ten within about 6 and 4%, but one soft polar mode was 30% too low. Those tests had phonopy's usual interpolation, and not this one, which hasn't been tested against measurement. It's least sure for the softest sound waves, which it can make too stiff or too soft, and so for the displacements, above all in layers, chains or molecules."}, "notes": ["The force constants are from frozen waves at 6 distinct wavevectors, on a superlattice that is at least 11 Å across. One further wave was calculated apart, and the interpolation doesn't use it.", "The LO–TO splitting is from Born charges and ε∞ found by perturbation theory with r²SCAN.", "The optical frequencies at Γ are without the shift of the longitudinal modes.", "The sums over the modes are given whether or not the crystal survives to each temperature, and leave out anharmonicity and thermal expansion.", "An instability between the calculated wavevectors could be missed, as could a weak one to a uniform strain.", "The Debye temperature is that of a Debye spectrum with the same mean frequency, and can lie far from the usual one, which rests on the sound waves.", "Wavevectors q are in the reciprocal axes of the conventional cell. After ≡ comes the shortest equivalent one.", "The values leave out spin–orbit coupling.", "The remaining notes are on the crystal's structure and ground state.", "r²SCAN puts Cu's and Ag's filled d levels too high, so such a compound's gap is typically 0.8 to 1.5 eV too narrow, and can close."], "structure": {"cell": {"a": 7.111, "b": 8.708, "c": 7.606, "beta": 117.04}, "sites": [["Ag", "4e", 0, 0.3264, 0.25], ["Hf", "4a", 0, 0, 0], ["P", "4e", 0, 0.6758, 0.25], ["O", "4e", 0, 0.0743, 0.25], ["O", "8f", 0.0737, 0.2227, 0.6275], ["O", "8f", 0.1805, 0.431, 0.887]], "relaxed_in": "r²SCAN", "starting_structure": "a calculated one from the Alexandria database"}, "values": {"has_imaginary_modes": false, "highest_frequency_cm-1": 1130, "optical_frequencies_at_gamma_cm-1": [36, 36, 48, 56, 80, 94, 102, 122, 136, 142, 152, 176, 194, 201, 214, 221, 239, 240, 267, 287, 288, 295, 304, 381, 388, 414, 419, 478, 497, 501, 532, 568, 571, 583, 588, 588, 755, 977, 989, 992, 994, 1004, 1006, 1017, 1078], "highest_longitudinal_frequency_at_gamma_cm-1": 1120, "frequencies_at_zone_boundary_cm-1": {"q = (1, 0, 0) ≡ (0, 1, 0)": [17, 36, 38, 52, 65, 68, 80, 92, 115, 125, 134, 141, 160, 162, 189, 191, 214, 215, 220, 233, 244, 265, 282, 288, 291, 321, 364, 389, 436, 455, 464, 495, 511, 535, 566, 582, 587, 588, 594, 754, 981, 992, 992, 998, 998, 1024, 1068, 1116], "q = (1/2, 1/2, 0)": [18, 37, 38, 58, 62, 71, 79, 91, 107, 117, 127, 138, 158, 163, 179, 192, 193, 209, 226, 237, 253, 257, 280, 292, 295, 321, 377, 391, 433, 438, 456, 502, 505, 549, 558, 578, 582, 596, 596, 763, 977, 996, 996, 1000, 1006, 1010, 1049, 1126], "q = (1/2, 1/2, 1/2)": [34, 36, 45, 49, 72, 81, 84, 99, 106, 110, 124, 157, 162, 168, 187, 197, 202, 211, 221, 233, 245, 264, 285, 288, 290, 306, 376, 393, 420, 436, 467, 478, 534, 568, 574, 583, 588, 605, 676, 700, 983, 989, 991, 996, 1010, 1011, 1048, 1130], "q = (1, 0, 1/2) ≡ (0, 1, 1/2)": [34, 34, 47, 47, 68, 68, 104, 104, 130, 130, 146, 146, 173, 173, 182, 182, 202, 202, 233, 233, 248, 248, 287, 287, 296, 296, 377, 377, 445, 445, 469, 469, 549, 549, 583, 583, 595, 595, 676, 676, 981, 981, 998, 998, 1015, 1015, 1091, 1091], "q = (0, 0, 1/2)": [35, 35, 50, 50, 57, 57, 93, 93, 95, 95, 147, 147, 154, 154, 186, 186, 214, 214, 220, 220, 268, 268, 286, 286, 301, 301, 394, 394, 407, 407, 485, 485, 554, 554, 574, 574, 591, 591, 703, 703, 988, 988, 997, 997, 1010, 1010, 1082, 1082]}, "dispersion_cm-1": {"(ζ, 0, 0)": {"ζ = 0": [0, 0, 0, 36, 36, 48, 66, 80, 94, 102, 122, 136, 142, 158, 189, 194, 210, 214, 239, 240, 267, 272, 288, 295, 304, 342, 381, 388, 414, 419, 478, 497, 501, 535, 568, 571, 583, 588, 597, 755, 989, 992, 994, 1004, 1006, 1017, 1078, 1092], "ζ = 1/2*": [24, 31, 39, 55, 62, 62, 84, 90, 99, 120, 129, 156, 162, 164, 177, 185, 199, 219, 233, 247, 252, 255, 282, 285, 301, 308, 375, 392, 426, 432, 464, 500, 505, 540, 555, 586, 586, 594, 595, 764, 979, 990, 993, 1002, 1011, 1015, 1076, 1096], "ζ = 1": [17, 36, 38, 52, 65, 68, 80, 92, 115, 125, 134, 141, 160, 162, 189, 191, 214, 215, 220, 233, 244, 265, 282, 288, 291, 321, 364, 389, 436, 455, 464, 495, 511, 535, 566, 582, 587, 588, 594, 754, 981, 992, 992, 998, 998, 1024, 1068, 1116]}, "(0, ζ, 0)": {"ζ = 0": [0, 0, 0, 36, 36, 48, 56, 80, 94, 104, 122, 136, 144, 152, 176, 194, 201, 217, 221, 239, 241, 287, 288, 295, 304, 310, 388, 404, 414, 467, 478, 497, 501, 532, 568, 582, 583, 588, 588, 755, 977, 992, 993, 994, 1004, 1017, 1078, 1120], "ζ = 1/2*": [23, 31, 35, 46, 56, 64, 85, 101, 104, 109, 125, 132, 154, 157, 183, 188, 198, 218, 221, 232, 245, 277, 287, 289, 306, 311, 381, 392, 424, 461, 471, 499, 507, 533, 563, 583, 585, 588, 594, 753, 981, 992, 995, 997, 998, 1022, 1069, 1120], "ζ = 1": [17, 36, 38, 52, 65, 68, 80, 92, 115, 125, 134, 141, 160, 162, 189, 191, 214, 215, 220, 233, 244, 265, 282, 288, 291, 321, 364, 389, 436, 455, 464, 495, 511, 535, 566, 582, 587, 588, 594, 754, 981, 992, 992, 998, 998, 1024, 1068, 1116]}, "(0, 0, ζ)": {"ζ = 0": [0, 0, 0, 36, 41, 48, 58, 80, 95, 102, 122, 136, 142, 153, 194, 200, 212, 214, 239, 240, 260, 267, 288, 289, 295, 304, 381, 388, 414, 419, 478, 501, 530, 568, 571, 583, 587, 588, 637, 755, 983, 989, 992, 1004, 1006, 1017, 1078, 1084], "ζ = 1/4*": [21, 35, 38, 42, 51, 59, 72, 87, 91, 100, 134, 139, 144, 159, 177, 209, 211, 212, 228, 232, 263, 270, 285, 289, 297, 303, 386, 391, 410, 415, 480, 494, 541, 563, 573, 577, 589, 591, 657, 742, 985, 990, 993, 1002, 1007, 1015, 1079, 1084], "ζ = 1/2": [35, 35, 50, 50, 57, 57, 93, 93, 95, 95, 147, 147, 154, 154, 186, 186, 214, 214, 220, 220, 268, 268, 286, 286, 301, 301, 394, 394, 407, 407, 485, 485, 554, 554, 574, 574, 591, 591, 703, 703, 988, 988, 997, 997, 1010, 1010, 1082, 1082]}}, "density_of_states": {"bin_width_cm-1": 100, "percent_of_modes": [17, 17, 18, 7, 8, 13, 2, 2, 0, 8, 7, 2]}, "mean_frequency_cm-1": 412, "mean_frequency_by_element_cm-1": {"Ag": 79, "Hf": 151, "P": 639, "O": 485}, "debye_temperature_of_the_mean_frequency_K": 790, "widest_gap_cm-1": 209, "branch_groups": [{"branches": 26, "range_cm-1": [0, 342], "kinetic_energy_percent": {"O": 48, "Ag": 23, "Hf": 22}}, {"branches": 14, "range_cm-1": [362, 766], "kinetic_energy_percent": {"O": 85, "P": 13}}, {"branches": 6, "range_cm-1": [975, 1024], "kinetic_energy_percent": {"O": 72, "P": 28}}, {"branches": 2, "range_cm-1": [1048, 1130], "kinetic_energy_percent": {"O": 64, "P": 35}}], "zero_point_energy_meV_per_atom": 76.5, "vibrational_free_energy_meV_per_atom": {"50 K": 76, "100 K": 73, "200 K": 61, "298 K": 41, "600 K": -53, "1000 K": -231}, "vibrational_entropy_J_per_K_mol_atoms": {"50 K": 3.2, "100 K": 7.9, "200 K": 16.0, "298 K": 22.4, "600 K": 36.6, "1000 K": 48.4}, "isochoric_heat_capacity_J_per_K_mol_atoms": {"50 K": 4.6, "100 K": 9.0, "200 K": 14.5, "298 K": 17.8, "600 K": 22.2, "1000 K": 23.8}, "isochoric_specific_heat_at_298_K_J_per_g_K": 0.358, "mean_on_site_force_constant_N_per_m": {"Ag": 71, "Hf": 352, "P": 965, "O": 308}, "rms_displacement_along_one_axis_at_298_K_Å": {"Ag": 0.178, "Hf": 0.076, "P": 0.073, "O": 0.1}, "rms_displacement_along_one_axis_at_0_K_Å": {"Ag": 0.055, "Hf": 0.03, "P": 0.04, "O": 0.059}, "rms_displacement_by_axis_at_298_K_Å": {"Ag": {"a": 0.177, "b": 0.078, "c": 0.241}, "Hf": {"a": 0.079, "b": 0.079, "c": 0.067}, "P": {"a": 0.072, "b": 0.065, "c": 0.085}, "O": {"a": 0.102, "b": 0.092, "c": 0.104}}}, "ground_state": {"method": "r²SCAN", "program": "dft", "energy_above_hull_meV_per_atom": 41, "magnetic_order": "none"}, "notes_on_the_results": {"notes": ["For the interpolation, each force constant, apart from the dipoles' part, which is summed by Ewald's method, is shared among its pair's periodic images, with weights that fall as the seventh power of their distance, and the shares are then adjusted to meet Born and Huang's conditions of rotational invariance and zero stress. That leaves the modes at the superlattice's own wavevectors as they were calculated.", "Calculated apart, the lowest mode is 20 cm⁻¹ at q = (0, 2/5, 0), where the interpolation gives 18.", "The zone's boundary is listed only where a wave doubles the cell. The softest mode there has 75% of its kinetic energy on Ag and 22% on Hf. Ag moves furthest.", "The dispersion's lines are in the reciprocal axes of the conventional cell, and run from Γ up to the wave that doubles the primitive cell. A point with * is interpolated, which is least sure for the lowest branches, and can make a real mode imaginary, or an imaginary one real. At ζ = 0 the longitudinal modes have their shift for that direction."]}, "run_times": {"this_property": ["r²SCAN single point, 2 runs (16 atoms): 17 s (100 k-points) and 21 s (96 k-points) on 4 vCPUs (AMD EPYC).", "r²SCAN single point, 136 runs: from 10 s (16 atoms, 96 k-points) to 84 s (80 atoms, 20 k-points) on 16 vCPUs (AMD EPYC), summing to 59 min.", "r²SCAN DFPT permittivity and Born charges with their ground state (16 atoms, 45 k-points, further k-points of its own for the field's response): 16 s on 16 vCPUs (AMD EPYC).", "phonopy, phonon spectrum and thermal properties from given force constants (16 atoms): 7 s on 4 vCPUs (AMD EPYC).", "phonopy, phonon spectrum and thermal properties from given force constants (16 atoms): 36 s on 1 vCPU (Intel Xeon).", "phonopy, phonon density of states from given force constants (16 atoms): 12 s on 1 vCPU (Intel Xeon).", "phonopy, phonon dispersion from given force constants (16 atoms): 1 s on 1 vCPU (Intel Xeon).", "Together these used 16 vCPU-hours."]}}